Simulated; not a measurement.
{"formula": "C17H15NO2", "space_group": "P-1", "property": "Bader charges", "method": {"name": "r²SCAN+rVV10, with Bader's analysis of the density", "program": "our DFT code", "known_error": "In our tests on over 100 crystals, our DFT code's and VASP's mean charges of an element differed by 0.01 e in the median, and by about 0.3 e at most, in perchlorates, where our DFT code's match a calculation with all the electrons."}, "notes": ["Sites are numbered by element in the order of the structure's list, and are given only where an element's atoms differ by 0.05 e or more.", "A Bader charge is not an oxidation state: in a salt it's usually smaller, and in an alloy it also counts how the atoms share the space.", "Our own script averages the atoms' charges, and gives any maximum of the density on a bond between two like atoms of a non-metal or metalloid to those atoms.", "The remaining notes are on the crystal's structure and ground state.", "In a crystal of molecules, the gap in r²SCAN+rVV10 was typically 35 to 45% narrower than by G₀W₀ in our tests."], "values": {"mean_charges_e": {"C": 0.16, "H": 0.06, "O": -1.21, "N": -1.3}, "charges_of_unlike_sites_e": {"C1": -0.03, "C2": -0.04, "C3": -0.04, "C4": -0.05, "C5": 1.46, "C6": 0.43, "C7": 0.0, "C8": -0.03, "C9": 0.34, "C10": -0.05, "C11": -0.02, "C12": -0.05, "C13": 0.35, "C14": 0.49, "C15": 0.01, "C16": -0.03, "C17": 0.0, "O1": -1.24, "O2": -1.17}, "mean_basin_volumes_Å3": {"C": 10.2, "H": 6.3, "O": 15.7, "N": 10.9}}, "structure": {"cell": {"a": 8.469, "b": 8.455, "c": 10.092, "alpha": 109.54, "beta": 101.67, "gamma": 102.7}, "sites": [["C", "2i", 0.0242, 0.0181, 0.2489], ["C", "2i", 0.0424, 0.3, 0.8622], ["C", "2i", 0.0537, 0.8634, 0.2513], ["C", "2i", 0.1027, 0.996, 0.8691], ["C", "2i", 0.1613, 0.8563, 0.8988], ["C", "2i", 0.1506, 0.6462, 0.4815], ["C", "2i", 0.1698, 0.3133, 0.9805], ["C", "2i", 0.1992, 0.159, 0.9838], ["C", "2i", 0.3229, 0.1255, 0.087], ["C", "2i", 0.3228, 0.2753, 0.6327], ["C", "2i", 0.3684, 0.4977, 0.3408], ["C", "2i", 0.3597, 0.4566, 0.7071], ["C", "2i", 0.3827, 0.852, 0.1004], ["C", "2i", 0.4093, 0.6791, 0.4185], ["C", "2i", 0.4511, 0.2374, 0.2083], ["C", "2i", 0.4358, 0.207, 0.5682], ["C", "2i", 0.4855, 0.4293, 0.2794], ["H", "2i", 0.019, 0.4199, 0.8586], ["H", "2i", 0.099, 0.1455, 0.3361], ["H", "2i", 0.0693, 0.5679, 0.3685], ["H", "2i", 0.0902, 0.7346, 0.5423], ["H", "2i", 0.152, 0.8693, 0.3418], ["H", "2i", 0.1746, 0.5584, 0.5363], ["H", "2i", 0.2425, 0.4407, 0.0678], ["H", "2i", 0.2041, 0.1862, 0.6247], ["H", "2i", 0.2487, 0.4081, 0.3293], ["H", "2i", 0.2701, 0.5106, 0.7557], ["H", "2i", 0.3327, 0.7115, 0.0305], ["H", "2i", 0.3635, 0.8744, 0.2081], ["H", "2i", 0.4064, 0.0662, 0.5086], ["H", "2i", 0.4605, 0.8165, 0.7408], ["H", "2i", 0.5186, 0.8973, 0.1154], ["O", "2i", 0.1079, 0.6964, 0.8261], ["O", "2i", 0.307, 0.758, 0.4865], ["N", "2i", 0.2936, 0.9421, 0.0284]], "relaxed_in": "r²SCAN+rVV10", "starting_structure": "a measured one from the Crystallography Open Database"}, "ground_state": {"method": "r²SCAN+rVV10", "program": "our DFT code", "energy_above_hull_meV_per_atom": 188, "magnetic_order": "none"}, "notes_on_the_results": {"notes": ["The remaining notes are on the crystal's structure and ground state.", "Its volume ends 7% smaller and its cell's c ends 6% shorter than in the measured structure from which it began. The calculation leaves out thermal and zero-point expansion."]}, "run_times": {"this_property": ["Our DFT code, r²SCAN+rVV10 single point with Bader charges (70 atoms, 72 k-points): 24 s on 16 vCPUs (AMD EPYC)."]}}